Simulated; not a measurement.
{"formula": "TaSn2", "space_group": "Fddd", "property": "core-level shift in X-ray photoemission", "of": {"line": "Ta 4f", "reference": "tantalum, in space group 229"}, "method": {"name": "r²SCAN without spin–orbit coupling, with a core electron lifted to the Fermi level on one atom in a supercell of 36 atoms, and the valence electrons relaxed (ΔSCF). Our own script subtracts the reference crystal's result", "program": "VASP 6.6.1", "known_error": "In our tests on 43 lines of metals it missed the measured shifts by 0.3 eV on average, and Pd's and Pt's in intermetallics were about 0.6 too high."}, "notes": ["A positive shift is a higher binding energy than the reference's. The initial-state part is from the level's depth in the ground state, and the screening part is positive where the hole is screened less well than in the reference. Satellites, vibrations and surfaces are left out.", "The level's depth is from the crystal's own cell, and the screening part from two runs of the supercell with the same settings, with the hole and without. There the hole's atom is a species of its own, and the others may have softer PAW files.", "The reference was calculated at its measured structure.", "The remaining notes are on the crystal's structure and ground state.", "r²SCAN puts grey tin, the reference for Sn, about 0.1 eV per atom too far below white tin, the metal (against the real difference in Mehl et al., arXiv:2010.07168). So a metal's formation energy can be about 0.1 eV too high for each Sn atom, as our fit to measured intermetallics also finds, with a wide scatter. That changes its energy above the hull only where elemental Sn is a competing phase."], "structure": {"origin_choice": 2, "cell": {"a": 5.681, "b": 9.808, "c": 19.258}, "sites": [["Ta", "16g", 0.125, 0.125, 0.2525], ["Sn", "16f", 0.125, 0.2929, 0.125], ["Sn", "16g", 0.125, 0.125, 0.5437]], "relaxed_in": "r²SCAN", "starting_structure": "a measured one from the Crystallography Open Database"}, "values": {"binding_energy_from_the_fermi_level_eV": 22.52, "binding_energy_shift_eV": 0.92, "initial_state_part_eV": 0.97, "screening_part_eV": -0.05, "counted_from": "the Fermi level", "reference_counted_from": "the Fermi level"}, "ground_state": {"method": "r²SCAN", "program": "our DFT code", "energy_above_hull_meV_per_atom": 47, "magnetic_order": "none"}, "run_times": {"this_property": ["VASP, r²SCAN ground state with its core levels, 2 runs: 19 s (1 atom, 23×23×23 k-mesh) and 5.7 min (12 atoms, 324 k-points) on 16 vCPUs (AMD EPYC).", "VASP, r²SCAN ΔSCF core-level binding energy from a ground state and a core-hole run, 2 runs: 5.0 min (27 atoms, 4×4×4 k-mesh) and 9.3 min (36 atoms, 32 k-points) on 16 vCPUs.", "Together these used 5.4 vCPU-hours.", "Its runs, timed or not, include those on its reference."]}}